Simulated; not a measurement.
{"formula": "BaCrS3", "space_group": "Cm", "property": "electric field gradients and quadrupole couplings", "method": {"name": "r²SCAN", "program": "dft", "known_error": "In our tests on 74 crystals, none a known magnet or with a U, 83 quadrupole couplings lay typically 10% from the measured ones, but small ones can be far off, and in four salts with nearly degenerate d orbitals Fe's Mössbauer splittings were mostly 1.6 to 3 times too large."}, "notes": ["The gradients are for atoms at rest. Vzz is the tensor's principal value of largest size. A coupling is the size of eQVzz/h, for the isotope's tabulated quadrupole moment Q (Stone, IAEA, INDC(NDS)-0833, 2021). A site's number counts its element's sites in the structure's order.", "The gradients are those of the magnetic state, whose order, uneven filling of the orbitals or slight distortion can give a site a gradient or an asymmetry that the structure's symmetry forbids. Where it makes a site's atoms differ, the largest is given. An NQR line leaves out the hyperfine field of that order, which would split it.", "The remaining notes are on the crystal's structure and ground state.", "Without a U, r²SCAN can turn an insulating sulfide or selenide with moments into a metal, as r²SCAN did GaV₄S₈ in our tests, though most such metals had no gap in HSE06 either.", "r²SCAN can give a metal moments that are too large, or that the real one lacks, and can choose the wrong order."], "caution": "Some of these results are doubtful; see the notes after them.", "structure": {"cell": {"a": 11.788, "b": 6.566, "c": 5.801, "beta": 95.79}, "sites": [["Ba", "2a", 0, 0, 0], ["Ba", "2a", 0.3281, 0, 0.5048], ["Cr", "2a", 0.6556, 0, 0.7372], ["Cr", "2a", 0.6678, 0, 0.2656], ["S", "2a", 0.505, 0, 0.9728], ["S", "2a", 0.8236, 0, 0.5429], ["S", "4b", 0.0791, 0.2528, 0.4818], ["S", "4b", 0.2458, 0.2583, 0.0178]], "relaxed_in": "r²SCAN", "starting_structure": "a guess, made by putting other elements into another crystal's structure, and relaxing or resizing it with learned potentials"}, "values": {"sites": {"Ba1": {"Vzz_1e21_V_per_m2": 7.87, "asymmetry": 0.13, "isotope": "137Ba", "quadrupole_coupling_size_MHz": 44.9, "highest_NQR_line_MHz": 22.5}, "Ba2": {"Vzz_1e21_V_per_m2": 6.2, "asymmetry": 0.24, "isotope": "137Ba", "quadrupole_coupling_size_MHz": 35.4, "highest_NQR_line_MHz": 17.8}, "Cr1": {"Vzz_1e21_V_per_m2": 1.48, "asymmetry": 0.86, "isotope": "53Cr", "quadrupole_coupling_size_MHz": 5.36, "highest_NQR_line_MHz": 2.99}, "Cr2": {"Vzz_1e21_V_per_m2": -1.08, "asymmetry": 0.85, "isotope": "53Cr", "quadrupole_coupling_size_MHz": 3.94, "highest_NQR_line_MHz": 2.19}, "S1": {"Vzz_1e21_V_per_m2": -6.52, "asymmetry": 0.28, "Vzz_axis": "along b", "isotope": "33S", "quadrupole_coupling_size_MHz": 10.9, "highest_NQR_line_MHz": 5.54}, "S2": {"Vzz_1e21_V_per_m2": -6.99, "asymmetry": 0.88, "Vzz_axis": "along b", "isotope": "33S", "quadrupole_coupling_size_MHz": 11.7, "highest_NQR_line_MHz": 6.58}, "S3": {"Vzz_1e21_V_per_m2": -6.01, "asymmetry": 0.5, "Vzz_axis": "at 81° to its shortest bond (to Cr)", "isotope": "33S", "quadrupole_coupling_size_MHz": 10.1, "highest_NQR_line_MHz": 5.25}, "S4": {"Vzz_1e21_V_per_m2": -6.66, "asymmetry": 0.59, "Vzz_axis": "at 82° to its shortest bond (to Cr)", "isotope": "33S", "quadrupole_coupling_size_MHz": 11.2, "highest_NQR_line_MHz": 5.9}}}, "ground_state": {"method": "r²SCAN", "program": "dft", "energy_above_hull_meV_per_atom": 91, "magnetic_order": "ferromagnetic"}, "notes_on_the_results": {"notes": ["By Löwdin's projections, S1's p orbital along the axis of Vzz holds 1.65 electrons, and the two across it 1.51 each on average; S2's p orbital along the axis of Vzz holds 1.65 electrons, and the two across it 1.49 each on average; S4's p orbital along the axis of Vzz holds 1.64 electrons, and the two across it 1.50 each on average. These counts move charge from anions to cations, so they compare only between sites with like neighbours, and to about 0.03 electron. In our tests an imbalance of under 0.2 electron followed the gradient poorly.", "At Ba1, Ba2, Cr1 and Cr2, a coarser mesh of k-points may change the gradient by up to a quarter, or by 0.04 × 10²¹ V/m² where it is small.", "Where the asymmetry is near 1, Vzz's sign and axis say little.", "The remaining notes are on the crystal's structure and ground state.", "The crystal's relaxation began in space group Cmc2_1 with 10 atoms in the primitive cell, and didn't keep that symmetry."]}, "run_times": {"this_property": ["r²SCAN single point with electric field gradients, 2 runs (20 atoms, spin-polarised): 2.1 min (240 k-points) and 3.9 min (484 k-points) on 16 vCPUs (AMD EPYC).", "r²SCAN single point (20 atoms, 240 k-points, spin-polarised): 3.6 min on 16 vCPUs (Intel Xeon).", "Together these used 2.6 vCPU-hours."]}}